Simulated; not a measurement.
{"formula": "KCoBr4", "space_group": "Fddd", "property": "relaxed structure and formation energy", "method": {"name": "r²SCAN+U+rVV10 (U = 2.3 eV on Co)", "program": "dft", "known_error": "On oxides and halides with a U in our tests, it missed measured formation enthalpies by 0.03 eV per atom and volumes by 2% on average. Its competing phases and elements may have used any of our builds. Put on one zero, their energies agreed within 0.13 meV per atom in nine of ten, but about one magnetic run in fifty ended in another state."}, "notes": ["A learned potential took the relaxation's first steps, and DFT finished it. No distortion of lower symmetry was looked for, except any that an order of spins or orbitals brings, so the crystal may be unstable against one.", "The hull is built from a list of measured and predicted phases of these elements, in the same method. Most of those were relaxed by a learned potential and then loosely by DFT, which in a few left the potential's cell as it was.", "The energies of the metals with a U, and of O₂, F₂ and Cl₂, each have a shift that is fitted to measured formation enthalpies.", "The formation energy is relative to bcc K, Co's fitted energy and solid Br₂.", "Our list of phases has no other structure of this formula, so none was compared.", "In our tests on five chlorides and bromides, the gap in r²SCAN with a U was up to 1.5 eV too narrow.", "r²SCAN+U+rVV10 can choose the wrong magnetic order, or give one to a crystal that really has none.", "With a U, an order of the d orbitals can distort a crystal far more than it really does."], "caution": "Some of these results are doubtful; see the notes after them.", "values": {"formation_energy_eV_per_atom": -0.865, "energy_above_hull_meV_per_atom": 154, "band_gap_eV": 1.26, "gap_is_direct": false, "least_direct_gap_eV": 1.34, "density_g_per_cm3": 3.3, "volume_Å3_per_atom": 35.01, "magnetic_order": "antiferromagnetic", "kind_of_order_is_decided_in_this_method": true, "net_moment_μB_per_formula_unit": 0.0, "dimensions_of_bonding": 3, "is_polar": false, "nearest_neighbours_Å": {"Co–Br": 2.32, "K–Br": 3.33}, "neighbours": {"K": "8 Br (4 at 3.33 and 4 at 3.34 Å)", "Co": "4 Br at 2.32 Å [CoBr₄ tetrahedron, angles 106 to 113°]", "Br": "1 Co at 2.32 Å and 2 K at 3.33 and 3.34 Å"}, "lowest_mixture_of_other_formulas": [{"formula": "KCoBr3", "space_group": "Pnma", "share_of_atoms": 0.417, "formation_energy_eV_per_atom": -1.208, "structure_is_by_analogy": true}, {"formula": "KBr3", "space_group": "Pnma", "share_of_atoms": 0.333, "formation_energy_eV_per_atom": -1.036, "structure_is_by_analogy": true}, {"formula": "CoBr2", "space_group": "P-3m1", "share_of_atoms": 0.25, "formation_energy_eV_per_atom": -0.679, "structure_is_from": "the Materials Project"}], "energy_above_that_mixture_meV_per_atom": 154}, "structure": {"origin_choice": 2, "cell": {"a": 8.169, "b": 13.004, "c": 15.822}, "sites": [["K", "8a", 0.125, 0.125, 0.125], ["Co", "8b", 0.125, 0.125, 0.625], ["Br", "32h", 0.0389, 0.2672, 0.9556]], "relaxed_in": "r²SCAN+U+rVV10 (U = 2.3 eV on Co)", "before_relaxation": {"source": "a calculated one from the Alexandria database", "space_group": "I4_1/amd", "origin_choice": 2, "cell": {"a": 10.66, "c": 8.481}, "sites": [["K", "4a", 0, 0.75, 0.125], ["Co", "4b", 0, 0.25, 0.375], ["Br", "16h", 0, 0.0739, 0.2123]]}}, "notes_on_the_results": {"notes": ["The crystal's relaxation began in space group I4_1/amd with 12 atoms in the primitive cell, and didn't keep that symmetry.", "Occupations of the d shells' natural orbitals, out of 1 for each spin, with U = 2.3 eV on Co: Co, majority 1.00 × 5 and minority 1.00, 0.46, 0.34, 0.22, 0.19.", "The electrons with a U may settle in several states, and this is the lowest that a search found in this cell. The orbitals with a U have less symmetry than the starting structure, and the atoms were free to follow.", "The band gap is indirect, from a point near k = (0, 0, 0.51) to the zone-boundary point k = (0, 1, 1). The least direct gap lies at a point near k = (0.36, 0.98, 0). Here k is in the reciprocal axes of the conventional cell."]}, "run_times": {"relaxation_and_ground_state": ["The learned potential PET-OMat, first guess at the structure, which DFT may not use (12 atoms): 8 s on 4 vCPUs (Intel Xeon).", "r²SCAN+U+rVV10 single point, 13 runs (12 atoms, spin-polarised): from 23 s (16 k-points, light settings) to 79 s (3×3×3 k-mesh) on 4 vCPUs (Intel Xeon), summing to 11 min.", "r²SCAN+U+rVV10 single point, 4 runs (24 atoms, spin-polarised, light settings): from 11 s (8 k-points) to 31 s (32 k-points) on 16 vCPUs (Intel Xeon), summing to 74 s.", "r²SCAN+U+rVV10 search for the lowest filling of the orbitals, 3 runs (12 atoms, spin-polarised, light settings): from 3.5 min to 20 min (both of those: 9 k-points) on 4 vCPUs (Intel Xeon), summing to 38 min.", "r²SCAN+U+rVV10 relaxation, 5 runs (12 atoms, spin-polarised): from 10 s (5×5×5 k-mesh, 2 steps) to 81 s (3×3×3 k-mesh, 10 steps) on 16 vCPUs, summing to 2.8 min.", "r²SCAN+U+rVV10 single point (12 atoms, 16 k-points, light settings): 83 s on 4 vCPUs (Intel Xeon).", "r²SCAN+U+rVV10 single point with band energies, 4 runs (12 atoms, 5×5×5 k-mesh, spin-polarised): from 23 s (bands at 6 k-points) to 73 s (bands at 56 k-points) on 16 vCPUs (Intel Xeon), summing to 2.8 min.", "Together these used 5.1 vCPU-hours."]}}